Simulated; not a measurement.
{"conductor": "Cu (fcc)", "boundary": "Σ13 (320)[001] symmetric tilt boundary", "disorientation_deg": 22.6, "guest": "C", "series": ["The resistance that guests add to the Σ13 (320)[001] symmetric tilt boundary of Cu (fcc)", "The resistance that C adds to conductors' grain boundaries"], "method": "Landauer transmission at zero bias between two semi-infinite perfect crystals, from plane-wave PAW DFT in our DFT code, in r²SCAN, PBEsol and LAK (the meta-GGA of Lebeda, Aschebrock and Kümmel), all on one structure. The junction's potential comes from a slab of 99 atoms, with about 15 Å or more of each crystal, k-points that span 38 Å or more, a Gaussian smearing of 0.1 eV and no search for lower electronic states. Each crystal's potential comes from a bulk run of its own. The plane waves fade out smoothly around 450 eV in r²SCAN, 390 eV in PBEsol and 570 eV in LAK. The conductance per area, G, is averaged over the electrons' energies at 300 K, with the atoms at rest, and is summed over 643 inequivalent k-points in r²SCAN, which the program refined. With G₁ and G₂ the perfect crystals' ballistic conductances, the specific resistance is 1/G − (1/G₁ + 1/G₂)/2, a formula that takes the arriving electrons' directions to be randomised. 1 fΩ m² is 10⁻¹⁵ Ω m². Those sizes and methods are of the cell with 4.34 guests per nm². The clean boundary has the same cutoffs, in its own repeat.", "structure_found_by": "The clean boundary is flat, ordered and at 0 K. 3,648 trials on interatomic potentials, ranked by the learned potential PET-MAD, proposed its forms. r²SCAN relaxed the best in a periodic bicrystal, whose boundaries are about 13 Å apart, and this is the lowest that ended soundly, or the simplest that ties with it. It was then set between two perfect crystals at r²SCAN's lattice, which were held at the offset of that bicrystal's grains, and r²SCAN relaxed the 19 Å between them again, in a slab with about 7 Å or more of each. At 1.45 guests per nm², a learned potential proposed the guest's sites, r²SCAN relaxed 6 of them, and the lowest sound one was taken. Each denser cell starts from that site in a smaller repeat, with no new search, so it needn't be the lowest form at its coverage, and whether it would form wasn't calculated. Every cell was relaxed as a bicrystal with guests at one of its two boundaries, whose grains could part and slide, and then between perfect crystals as the clean one was. The guests are an ordered array, and not a random one. The dilute guest had no moment over 0.1 μB, so no cell has spin.", "tests": "On 15 ordered grain boundaries in 11 conductors, 25 Å of each crystal in the slab changed the resistance by at most 0.5%. Relaxing a region about 10 Å thicker around each of those boundaries changed its resistance by at most 2%. As a second code, SIESTA with TBtrans repeated 200 of our smaller ordered boundaries in PBEsol, on the same structures and by the same formula. Of those, 95 had a guest, and 183 were drawn at random. It gave no result on 2 more. Our DFT code's whole resistance differed from SIESTA's by a median 1.3%, and by at most 20%. In seven null tests, in which the guest was the host's own atom in a shaken supercell, the resistance came within 1.5% of the clean boundary's, and our margin for a real change is twice that. Without the refined run, what the guests add in the main method moved by a median 0.2% of the clean boundary's resistance, and by at most 3%, in 51 cells of 19 cases. A null test at copper's coherent twin was then 3.6% off, so without that run the margin is 7% at a boundary that reflects under a tenth.", "lab_check": "We found no usable measurement of what a known amount of an impurity adds to a boundary's resistance. On elemental metals' clean boundaries this method missed its lab check, as in earlier studies, since real polycrystals resisted up to several times as much.", "the_dilute_site": {"about": "In r²SCAN, PBEsol and RPBE, on r²SCAN's structures, scaled to each method's lattice, at a fixed length and at 0 K. A negative energy favours the boundary over the guest's lowest site in the bulk. In 20 tests, twice the area moved such an energy by about 0.04 eV on average (3 to 6% of the mean size), and by 0.2 eV at most. The lab check above isn't of these energies.", "sort": "an added atom", "distance_from_the_boundary's_plane_A": 0.0, "segregation_energy_eV": {"r²SCAN": -0.7, "PBEsol": -0.71, "RPBE": -0.5}}, "by_coverage": [{"guests_per_nm2": 1.45, "guests'_spacing_along_their_rows_and_between_those_A": [8.4, 8.2], "doubts": ["Some of these results are doubtful; see the notes after them."], "results": {"r²SCAN": {"specific_resistance_fOhm_m2": 0.301, "conductance_per_fOhm_m2": 0.8629, "perfect_crystal's_ballistic_conductance_per_fOhm_m2": 1.17, "percent_of_channels_reflected": 26.0, "program's_estimate_of_the_k_sum's_error_in_the_conductance_percent": 0.8}, "PBEsol": {"specific_resistance_fOhm_m2": 0.295, "conductance_per_fOhm_m2": 0.8682, "perfect_crystal's_ballistic_conductance_per_fOhm_m2": 1.17, "percent_of_channels_reflected": 25.6, "program's_estimate_of_the_k_sum's_error_in_the_conductance_percent": 0.8}, "LAK": {"specific_resistance_fOhm_m2": 0.312, "conductance_per_fOhm_m2": 0.8533, "perfect_crystal's_ballistic_conductance_per_fOhm_m2": 1.16, "percent_of_channels_reflected": 26.6, "program's_estimate_of_the_k_sum's_error_in_the_conductance_percent": 0.8}}, "clean_boundary's_specific_resistance_fOhm_m2": {"r²SCAN": 0.117, "PBEsol": 0.116, "LAK": 0.12}, "added_resistance_fOhm_m2": {"r²SCAN": 0.184, "PBEsol": 0.179, "LAK": 0.192}, "added_as_percent_of_the_clean": {"r²SCAN": 157, "PBEsol": 155, "LAK": 159}, "agreement": "All 3 methods with a value have it raise the resistance, by 155% to 159%.", "in_r²SCAN": {"guest's_neighbours_within_1.25_times_its_shortest_bonds_A": {"Cu": [1.95, 1.95, 1.99, 1.99, 1.99, 1.99]}, "widening_over_the_clean_boundary_A": 0.06, "grains'_slide_from_the_start_A": 0.0, "largest_change_in_a_distance_under_3.5_A_from_the_start_A": 0.04, "guest's_Bader_charge_e": -0.98}, "notes_on_the_results": {"doubts": ["In r²SCAN and PBEsol and LAK this cell or the clean one lacks the second, refined self-consistent run, so their difference is less sure."]}}, {"guests_per_nm2": 4.34, "guests'_spacing_along_their_rows_and_between_those_A": [3.6, 6.4], "doubts": ["Some of these results are doubtful; see the notes after them."], "results": {"r²SCAN": {"specific_resistance_fOhm_m2": 0.64, "conductance_per_fOhm_m2": 0.6677, "perfect_crystal's_ballistic_conductance_per_fOhm_m2": 1.17, "percent_of_channels_reflected": 42.7, "program's_estimate_of_the_k_sum's_error_in_the_conductance_percent": 0.7}, "PBEsol": {"specific_resistance_fOhm_m2": 0.626, "conductance_per_fOhm_m2": 0.6745, "perfect_crystal's_ballistic_conductance_per_fOhm_m2": 1.17, "percent_of_channels_reflected": 42.2, "program's_estimate_of_the_k_sum's_error_in_the_conductance_percent": 0.7}, "LAK": {"specific_resistance_fOhm_m2": 0.674, "conductance_per_fOhm_m2": 0.652, "perfect_crystal's_ballistic_conductance_per_fOhm_m2": 1.16, "percent_of_channels_reflected": 43.9, "program's_estimate_of_the_k_sum's_error_in_the_conductance_percent": 0.7}}, "clean_boundary's_specific_resistance_fOhm_m2": {"r²SCAN": 0.117, "PBEsol": 0.116, "LAK": 0.12}, "added_resistance_fOhm_m2": {"r²SCAN": 0.522, "PBEsol": 0.51, "LAK": 0.554}, "added_as_percent_of_the_clean": {"r²SCAN": 445, "PBEsol": 441, "LAK": 461}, "agreement": "All 3 methods with a value have it raise the resistance, by 441% to 461%.", "in_r²SCAN": {"guest's_neighbours_within_1.25_times_its_shortest_bonds_A": {"Cu": [1.79, 1.79, 2.02, 2.02, 2.05, 2.05]}, "widening_over_the_clean_boundary_A": 0.13, "grains'_slide_from_the_start_A": 0.01, "largest_change_in_a_distance_under_3.5_A_from_the_start_A": 0.2, "guest's_Bader_charge_e": -1.04}, "notes_on_the_results": {"doubts": ["In r²SCAN and PBEsol and LAK this cell or the clean one lacks the second, refined self-consistent run, so their difference is less sure."]}}], "the_boundary": {"about": "In r²SCAN, for the clean boundary in the periodic bicrystal. A bond joins atoms within 3.05 Å. An atom is disturbed if its neighbours lie, as a root mean square, over a tenth of the shortest bond from their places in either grain.", "lattice_constants_A": [3.576, 3.576, 3.576], "energy_J_m2": 0.842, "excess_volume_A3_per_A2": 0.23, "repeat's_area_A2": 23.0, "the_boundary's_plane_is": "a mirror", "disturbed_atoms_per_nm2": 34.7, "net_bonds_missing_per_nm2": 13.0, "shortest_distances_A": {"bicrystal": {"Cu–Cu": 2.27}, "bulk": {"Cu–Cu": 2.53}}}, "structure_at_4.34_guests_per_nm2": {"guest's_place_among_the_atoms_between_counted_from_0": 18, "repeat_in_the_plane_A": [[3.5757, 0.0, 0.0], [1.7878, 6.4461, 0.0]], "lower_crystal": {"fills_the_heights_below_A": 3.121, "vectors_A": [[-3.5757, 0.0, 0.0], [-1.7878, -6.4461, 0.0], [0.0, 2.4793, 0.4959]], "atoms_A": [["Cu", 0.0, -0.009, 6.344]]}, "atoms_between_A": [["Cu", 1.788, 4.453, 3.373], ["Cu", 3.576, 0.484, 3.867], ["Cu", 3.577, 2.969, 4.356], ["Cu", 3.577, 5.443, 4.869], ["Cu", 1.789, 1.482, 5.342], ["Cu", 1.789, 3.957, 5.861], ["Cu", 0.001, -0.015, 6.354], ["Cu", 3.577, 2.477, 6.83], ["Cu", 3.577, 4.938, 7.37], ["Cu", 1.79, 0.975, 7.804], ["Cu", 1.79, 3.459, 8.371], ["Cu", 1.79, 5.917, 8.857], ["Cu", 3.578, 1.998, 9.264], ["Cu", 3.578, 4.444, 9.889], ["Cu", 1.79, 0.485, 10.247], ["Cu", 1.791, 2.997, 10.943], ["Cu", 1.791, 5.453, 11.425], ["Cu", 3.579, 1.461, 11.6], ["C", 1.792, 3.936, 12.762], ["Cu", 1.791, 0.189, 12.763], ["Cu", 3.579, 3.804, 12.765], ["Cu", 3.578, 1.46, 13.926], ["Cu", 1.791, 5.452, 14.1], ["Cu", 1.791, 2.996, 14.584], ["Cu", 1.79, 0.485, 15.279], ["Cu", 3.578, 4.444, 15.638], ["Cu", 3.578, 1.998, 16.262], ["Cu", 1.79, 5.917, 16.668], ["Cu", 1.79, 3.459, 17.155], ["Cu", 1.789, 0.975, 17.722], ["Cu", 3.577, 4.938, 18.156], ["Cu", 3.577, 2.478, 18.696], ["Cu", 0.001, -0.015, 19.172], ["Cu", 1.789, 3.958, 19.665], ["Cu", 1.789, 1.482, 20.184], ["Cu", 3.576, 5.443, 20.656], ["Cu", 3.576, 2.969, 21.169], ["Cu", 3.576, 0.484, 21.659], ["Cu", 1.788, 4.453, 22.153]], "upper_crystal": {"fills_the_heights_above_A": 22.405, "vectors_A": [[3.5757, 0.0, 0.0], [1.7878, 6.4461, 0.0], [0.0, -2.4793, 0.4959]], "atoms_A": [["Cu", 0.0, -0.009, 19.182]]}}, "run_times": ["r²SCAN relaxation between two leads, in our DFT code (66 atoms): 12 s on one H200.", "r²SCAN relaxation of a bicrystal and its third vector, in our DFT code (151 atoms): 15 s on one H100.", "r²SCAN relaxation of a bicrystal and its third vector, in our DFT code (150 atoms): 89 s on 32 vCPUs (AMD EPYC 9755).", "r²SCAN relaxation between two leads, in our DFT code, 2 runs (67 to 199 atoms): 10 to 26 s each on one H100.", "r²SCAN transmission in our DFT code, 3 runs (98 to 295 atoms): 50 to 282 s each on one H100.", "PBEsol transmission in our DFT code, 3 runs (98 to 295 atoms): 48 to 243 s each on one H100.", "LAK transmission in our DFT code, 2 runs (99 to 295 atoms): 94 to 671 s each on one H100.", "LAK transmission in our DFT code (98 atoms): 562 s on 32 vCPUs (AMD EPYC).", "r²SCAN relaxation of a bicrystal and its third vector, in our DFT code, 2 runs (50 to 51 atoms): 28 to 46 s each on 16 vCPUs (AMD EPYC, Intel Xeon)."]}